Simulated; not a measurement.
{"formula": "SrCu3Sb2", "space_group": "C2/m", "property": "relaxed structure and formation energy", "method": {"name": "r²SCAN", "program": "dft", "known_error": "On compounds other than oxides and halides in our tests, it missed measured formation enthalpies by 0.06 eV per atom and volumes by 1.6% on average. Its competing phases and elements may have used any of our builds. Put on one zero, their energies agreed within 0.13 meV per atom in nine of ten, but about one magnetic run in fifty ended in another state."}, "notes": ["A learned potential took the relaxation's first steps, and DFT finished it. No distortion of lower symmetry was looked for, except any that an order of spins or orbitals brings, so the crystal may be unstable against one.", "The values with spin–orbit coupling rest on a further run, with no atom moved. All the others leave it out.", "The hull is built from a list of measured and predicted phases of these elements, in the same method. Most of those were relaxed by a learned potential and then loosely by DFT, which in a few left the potential's cell as it was.", "In our tests the cohesive energies of 22 transition metals missed by 0.4 eV per atom on average, and a compound carries its elements' errors in proportion.", "The states at the Fermi level are averaged over about 0.1 eV.", "A label such as Cu1 counts that element's sites, in the structure's order.", "The formation energy is relative to fcc Sr (ferromagnetic in r²SCAN, unlike the real metal; the moments lower that metal by about 8 meV per Sr atom), fcc Cu and rhombohedral Sb.", "Our list of phases has no other structure of this formula, so none was compared."], "values": {"formation_energy_eV_per_atom": -0.382, "energy_above_hull_meV_per_atom": 37, "cohesive_energy_eV_per_atom": 3.48, "band_gap_eV": 0.0, "states_at_fermi_level_per_eV_per_atom": 0.24, "unenhanced_sommerfeld_coefficient_mJ_per_K2_per_mol_of_atoms": 0.57, "density_g_per_cm3": 6.83, "volume_Å3_per_atom": 21.14, "magnetic_order": "none", "formation_energy_with_spin_orbit_eV_per_atom": -0.381, "band_gap_with_spin_orbit_eV": 0.0, "states_at_fermi_level_with_spin_orbit_per_eV_per_atom": 0.24, "dimensions_of_bonding": 3, "is_polar": false, "nearest_neighbours_Å": {"Cu–Cu": 2.42, "Cu–Sb": 2.55, "Sr–Sb": 3.34}, "neighbours": {"Sr": "7 Sb at 3.34 to 3.47 Å and 5 Cu at 3.52 to 3.68 Å", "Cu1": "7 Cu at 2.42 to 3.23 Å, 3 Sb (2 at 2.55 and 1 at 2.64 Å) and 2 Sr at 3.66 and 3.68 Å [1 more Sb at 3.51 Å]", "Cu2": "3 Cu (1 at 2.52 and 2 at 2.70 Å), 4 Sb (1 at 2.59, 1 at 2.73 and 2 at 2.78 Å) and 3 Sr (1 at 3.52 and 2 at 3.62 Å) [2 more Cu at 3.23 Å]", "Cu3": "6 Cu at 2.52 to 2.89 Å and 4 Sb (1 at 2.65, 2 at 2.69 and 1 at 2.92 Å)", "Sb1": "6 Cu at 2.59 to 2.78 Å and 3 Sr (2 at 3.34 and 1 at 3.45 Å)", "Sb2": "5 Cu at 2.55 to 2.92 Å, 1 Sb at 3.11 Å and 4 Sr (2 at 3.41 and 2 at 3.47 Å)"}, "lowest_mixture_of_other_formulas": [{"formula": "SrCu2Sb2", "space_group": "P4/nmm", "share_of_atoms": 0.833, "formation_energy_eV_per_atom": -0.503, "structure_is_from": "the Materials Project"}, {"formula": "Cu", "share_of_atoms": 0.167}], "energy_above_that_mixture_meV_per_atom": 37}, "structure": {"cell": {"a": 16.313, "b": 4.291, "c": 7.954, "beta": 114.3}, "sites": [["Sr", "4i", 0.145, 0, 0.0708], ["Cu", "4i", 0.0363, 0, 0.3943], ["Cu", "4i", 0.3044, 0, 0.532], ["Cu", "4i", 0.4168, 0, 0.3895], ["Sb", "4i", 0.192, 0, 0.6864], ["Sb", "4i", 0.4777, 0, 0.79]], "relaxed_in": "r²SCAN", "before_relaxation": {"source": "a calculated one from the Alexandria database", "space_group": "C2/m", "cell": {"a": 16.372, "b": 4.323, "c": 8.044, "beta": 114.6}, "sites": [["Sr", "4i", 0.1454, 0, 0.0724], ["Cu", "4i", 0.034, 0, 0.3901], ["Cu", "4i", 0.3048, 0, 0.5345], ["Cu", "4i", 0.4165, 0, 0.3871], ["Sb", "4i", 0.1913, 0, 0.6867], ["Sb", "4i", 0.4779, 0, 0.7925]]}}, "notes_on_the_results": {"notes": ["The relaxed crystal is itself among the listed phases, one from Alexandria.", "No lower state came from starting with parallel spins.", "Its electrons could fill whole bands, but these overlap the next by at least 1.48 eV."]}, "run_times": {"relaxation_and_ground_state": ["The learned potential PET-MAD, first guess at the structure, which DFT may not use (12 atoms): 14 s on 4 vCPUs (AMD EPYC).", "r²SCAN single point, 2 runs (12 atoms): 15 s (135 k-points, light settings) and 23 s (48 k-points, spin-polarised) on 4 vCPUs (AMD EPYC).", "r²SCAN single point, 3 runs (12 atoms): from 9 s (135 k-points, spin-polarised, light settings) to 15 s (384 k-points) on 16 vCPUs (AMD EPYC), summing to 36 s.", "r²SCAN relaxation (12 atoms, 160 k-points, 6 steps): 14 s on 16 vCPUs (AMD EPYC).", "r²SCAN single point with band energies (12 atoms, 200 k-points, bands at 282 k-points): 18 s on 16 vCPUs (AMD EPYC).", "r²SCAN single point with density of states (12 atoms, 80 k-points, 640-point k-mesh for the density of states): 13 s on 16 vCPUs (AMD EPYC).", "r²SCAN+SOC single point with density of states (12 atoms, 80 k-points, 640-point k-mesh for the density of states): 69 s on 16 vCPUs (AMD EPYC).", "Together these used 43 vCPU-minutes."]}}